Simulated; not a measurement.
{"formula": "BaFe2(PO4)2", "space_group": "P1", "property": "infrared spectrum", "method": {"name": "r²SCAN+U (U = 2.5 eV on Fe), from the harmonic vibrations at Γ and the Born charges, with those charges from Berry phases, and with the electronic permittivity in HSE06", "program": "dft", "known_error": "In our tests of r²SCAN on 200 measured infrared and Raman lines of 41 crystals, half of the frequencies were within 1.6% and nine in ten within 7%, soft ones worst, but no intensity was compared with a measurement; none of those tests was on a magnet."}, "notes": ["In our tests HSE06's electronic permittivity was 5% below the measured one in MnO, and 7 to 25% below PBEsol+U's in four oxides.", "By symmetry, the optical modes are 36A, seen in both Raman and infrared spectra.", "The remaining notes are on the crystal's structure and ground state.", "In our tests on oxides, the gap in r²SCAN with a U missed measured ones by 0.5 eV on average, and was about as often too wide as too narrow.", "r²SCAN+U can choose the wrong magnetic order, or give one to a crystal that really has none.", "With a U, an order of the d orbitals can distort a crystal far more than it really does."], "values": {"infrared_active_lines": 36, "strongest_line_cm-1": 1088, "its_intensity_km_per_mol": 1513, "total_intensity_km_per_mol": 8572, "highest_polar_longitudinal_frequency_cm-1": 1171, "lines": [{"frequency_cm-1": 83, "symmetry": "A", "relative_intensity": 2, "raman_active": true, "kinetic_energy": "Ba 66%, Fe 17%"}, {"frequency_cm-1": 84, "symmetry": "A", "relative_intensity": 3, "raman_active": true, "kinetic_energy": "Ba 66%, Fe 16%"}, {"frequency_cm-1": 98, "symmetry": "A", "relative_intensity": 10, "raman_active": true, "kinetic_energy": "Ba 67%, O 20%"}, {"frequency_cm-1": 133, "symmetry": "A", "relative_intensity": 1, "raman_active": true, "kinetic_energy": "Fe 50%, O 38%"}, {"frequency_cm-1": 151, "symmetry": "A", "relative_intensity": 0, "raman_active": true, "kinetic_energy": "Fe 83%, O 16%"}, {"frequency_cm-1": 162, "symmetry": "A", "relative_intensity": 0, "raman_active": true, "kinetic_energy": "O 50%, Fe 44%"}, {"frequency_cm-1": 172, "symmetry": "A", "relative_intensity": 2, "raman_active": true, "kinetic_energy": "O 76%, P 19%", "motion": "shifts PO₄ groups"}, {"frequency_cm-1": 181, "symmetry": "A", "relative_intensity": 0, "raman_active": true, "kinetic_energy": "O 73%, Fe 19%"}, {"frequency_cm-1": 187, "symmetry": "A", "relative_intensity": 5, "raman_active": true, "kinetic_energy": "O 83%"}, {"frequency_cm-1": 190, "symmetry": "A", "relative_intensity": 4, "raman_active": true, "kinetic_energy": "O 89%", "motion": "turns PO₄ groups"}, {"frequency_cm-1": 229, "symmetry": "A", "relative_intensity": 29, "raman_active": true, "kinetic_energy": "Fe 51%, O 40%", "motion": "stretches Fe–O"}, {"frequency_cm-1": 237, "symmetry": "A", "relative_intensity": 3, "raman_active": true, "kinetic_energy": "O 62%, Fe 34%"}, {"frequency_cm-1": 248, "symmetry": "A", "relative_intensity": 33, "raman_active": true, "kinetic_energy": "Fe 57%, O 35%"}, {"frequency_cm-1": 254, "symmetry": "A", "relative_intensity": 3, "raman_active": true, "kinetic_energy": "O 53%, Fe 44%"}, {"frequency_cm-1": 264, "symmetry": "A", "relative_intensity": 0, "raman_active": true, "kinetic_energy": "O 59%, P 39%", "motion": "shifts PO₄ groups"}, {"frequency_cm-1": 308, "symmetry": "A", "relative_intensity": 19, "raman_active": true, "kinetic_energy": "Fe 67%, O 21%", "motion": "stretches Fe–O"}, {"frequency_cm-1": 349, "symmetry": "A", "relative_intensity": 0, "raman_active": true, "kinetic_energy": "O 90%", "motion": "turns PO₄ groups"}, {"frequency_cm-1": 384, "symmetry": "A", "relative_intensity": 0, "raman_active": true, "kinetic_energy": "O 100%", "motion": "turns PO₄ groups"}, {"frequency_cm-1": 418, "symmetry": "A", "relative_intensity": 0, "raman_active": true, "kinetic_energy": "O 99%", "motion": "bends PO₄ groups"}, {"frequency_cm-1": 428, "symmetry": "A", "relative_intensity": 0, "raman_active": true, "kinetic_energy": "O 99%", "motion": "bends PO₄ groups"}, {"frequency_cm-1": 438, "symmetry": "A", "relative_intensity": 1, "raman_active": true, "kinetic_energy": "O 98%", "motion": "bends PO₄ groups"}, {"frequency_cm-1": 451, "symmetry": "A", "relative_intensity": 3, "raman_active": true, "kinetic_energy": "O 97%", "motion": "bends PO₄ groups"}, {"frequency_cm-1": 509, "symmetry": "A", "relative_intensity": 20, "raman_active": true, "kinetic_energy": "O 76%, P 24%", "motion": "bends PO₄ groups"}, {"frequency_cm-1": 557, "symmetry": "A", "relative_intensity": 0, "raman_active": true, "kinetic_energy": "O 85%", "motion": "bends PO₄ groups"}, {"frequency_cm-1": 574, "symmetry": "A", "relative_intensity": 20, "raman_active": true, "kinetic_energy": "O 71%, P 29%", "motion": "bends PO₄ groups"}, {"frequency_cm-1": 582, "symmetry": "A", "relative_intensity": 18, "raman_active": true, "kinetic_energy": "O 71%, P 29%", "motion": "bends PO₄ groups"}, {"frequency_cm-1": 586, "symmetry": "A", "relative_intensity": 2, "raman_active": true, "kinetic_energy": "O 70%, P 29%", "motion": "bends PO₄ groups"}, {"frequency_cm-1": 591, "symmetry": "A", "relative_intensity": 0, "raman_active": true, "kinetic_energy": "O 69%, P 29%", "motion": "bends PO₄ groups"}, {"frequency_cm-1": 914, "symmetry": "A", "relative_intensity": 64, "raman_active": true, "kinetic_energy": "O 73%, P 27%", "motion": "stretches P–O"}, {"frequency_cm-1": 931, "symmetry": "A", "relative_intensity": 49, "raman_active": true, "kinetic_energy": "O 83%, P 16%", "motion": "stretches P–O"}, {"frequency_cm-1": 938, "symmetry": "A", "relative_intensity": 68, "raman_active": true, "kinetic_energy": "O 59%, P 41%", "motion": "stretches P–O antisymmetrically"}, {"frequency_cm-1": 946, "symmetry": "A", "relative_intensity": 9, "raman_active": true, "kinetic_energy": "O 96%", "motion": "stretches P–O"}, {"frequency_cm-1": 947, "symmetry": "A", "relative_intensity": 30, "raman_active": true, "kinetic_energy": "O 62%, P 38%", "motion": "stretches P–O antisymmetrically"}, {"frequency_cm-1": 956, "symmetry": "A", "relative_intensity": 62, "raman_active": true, "kinetic_energy": "O 59%, P 41%", "motion": "stretches P–O antisymmetrically"}, {"frequency_cm-1": 1088, "symmetry": "A", "relative_intensity": 100, "raman_active": true, "kinetic_energy": "O 60%, P 40%", "motion": "stretches P–O antisymmetrically"}, {"frequency_cm-1": 1168, "symmetry": "A", "relative_intensity": 0, "raman_active": true, "kinetic_energy": "O 56%, P 44%", "motion": "stretches P–O antisymmetrically"}]}, "structure": {"cell": {"a": 4.882, "b": 4.887, "c": 8.27, "alpha": 73.25, "beta": 73.7, "gamma": 60.16}, "sites": [["Ba", "1a", 0, 0, 0], ["Fe", "1a", 0.1728, 0.1665, 0.4898], ["Fe", "1a", 0.8265, 0.8405, 0.5106], ["P", "1a", 0.4232, 0.4301, 0.7279], ["P", "1a", 0.5822, 0.5792, 0.2728], ["O", "1a", 0.1552, 0.4438, 0.6528], ["O", "1a", 0.2579, 0.853, 0.3394], ["O", "1a", 0.3497, 0.3614, 0.9215], ["O", "1a", 0.4347, 0.7567, 0.6679], ["O", "1a", 0.5769, 0.2495, 0.3419], ["O", "1a", 0.6369, 0.6411, 0.0791], ["O", "1a", 0.7536, 0.1609, 0.665], ["O", "1a", 0.8579, 0.5733, 0.3352]], "relaxed_in": "r²SCAN+U (U = 2.5 eV on Fe)", "starting_structure": "a calculated one from the Materials Project"}, "ground_state": {"method": "r²SCAN+U", "program": "dft", "energy_above_hull_meV_per_atom": 0, "magnetic_order": "antiferromagnetic"}, "notes_on_the_results": {"notes": ["The Born charges, as means over directions and each element's atoms, are 2.77 for Ba, 2.33 for Fe, 3.58 for P and −1.82 for O.", "The lines are at their harmonic, transverse frequencies. Stability away from Γ wasn't calculated. Intensities are areas, averaged over directions and for a mole of the formula as it's written. A relative one has the largest as 100. Only the main shares of the kinetic energy are given. A line with no motion named may still stretch bonds.", "The remaining notes are on the crystal's structure and ground state.", "The crystal's relaxation began in space group R-3 with 13 atoms in the primitive cell, and didn't keep that symmetry."]}, "run_times": {"this_property": ["r²SCAN+U finite-difference Γ-point phonons with their ground state (26 atoms, 36 k-points, spin-polarised): 3.1 h on 16 vCPUs (AMD EPYC).", "r²SCAN+U single point with Berry-phase polarisation, 79 runs (26 atoms, 45 k-points, spin-polarised): 92 s to 2.8 min each on 16 vCPUs (AMD EPYC), summing to 2.8 h.", "HSE06 single point (26 atoms, 12 k-points, spin-polarised): 6.7 min on 16 vCPUs (AMD EPYC).", "HSE06 DFPT permittivity and Born charges with their ground state (26 atoms, 12 k-points, spin-polarised): 22 min on 32 vCPUs (AMD EPYC).", "Together these used 108 vCPU-hours."]}}